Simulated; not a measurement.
{"formula": "NH4Cu(HSeO3)2Cl", "space_group": "Pnma", "property": "magnetic ground state among collinear orders", "method": {"name": "r²SCAN", "program": "dft", "known_error": "On insulators without a U in our tests, it told rightly whether a magnet has a net moment or is an antiferromagnet in 124 of 135, missed measured ordered moments by 0.4 μB on average, and gave an order to 9 of 22 that really have none. Its competing phases and elements may have used any of our builds. Put on one zero, their energies agreed within 0.13 meV per atom in nine of ten, but about one magnetic run in fifty ended in another state."}, "notes": ["The moments are spins alone, and a site's is that within a sphere whose radius is about 0.4 of its atom's shortest bond.", "A label such as O1 counts that element's sites, in the structure's order.", "r²SCAN binds monovalent Cu in oxides too weakly against divalent Cu and the metal, by about 0.1 eV for each Cu atom in our test against measurement. So it makes Cu₂O unstable against CuO and Cu, though the real one is stable."], "caution": "Some of these results are doubtful; see the notes after them.", "values": {"magnetic_order": "antiferromagnetic", "kind_of_order_is_decided_in_this_method": true, "net_moment_μB_per_formula_unit": 0.0, "site_moments_μB": {"Cu": [0.69, -0.69], "O1": [0.05, -0.05], "O3": [0.06, -0.06]}, "list_of_orders": [{"order": "the ground state's order (spins opposed in all of the Cu–Cu pairs at 5.76 Å and all at 6.07 Å)", "energy_meV_per_magnetic_atom": -12.5}, {"order": "spins opposed in all of the Cu–Cu pairs at 5.76 Å and half at 6.07 Å", "energy_meV_per_magnetic_atom": -12.4}, {"order": "spins opposed in all of the Cu–Cu pairs at 5.76 Å and none at 6.07 Å", "energy_meV_per_magnetic_atom": -12.3}, {"order": "spins opposed in half of the Cu–Cu pairs at 5.76 Å and all at 6.07 Å", "energy_meV_per_magnetic_atom": -6.4}, {"order": "parallel spins", "energy_meV_per_magnetic_atom": 0}]}, "structure": {"cell": {"a": 8.937, "b": 12.142, "c": 7.26}, "sites": [["N", "4c", 0.1751, 0.25, 0.3496], ["H", "4c", 0.08, 0.25, 0.4282], ["H", "4c", 0.1423, 0.25, 0.2126], ["H", "8d", 0.0547, 0.5755, 0.6082], ["H", "8d", 0.2365, 0.1804, 0.3768], ["Cu", "4a", 0, 0, 0], ["Se", "8d", 0.1922, 0.5765, 0.3406], ["Cl", "4c", 0.0235, 0.25, 0.9508], ["O", "8d", 0.0446, 0.501, 0.2616], ["O", "8d", 0.1087, 0.6341, 0.5362], ["O", "8d", 0.2089, 0.5273, 0.9403]], "relaxed_in": "r²SCAN", "starting_structure": "a calculated one from the Materials Project"}, "ground_state": {"method": "r²SCAN", "program": "dft", "energy_above_hull_meV_per_atom": 45}, "notes_on_the_results": {"notes": ["By their coarse meshes of k-points, the list's energies can be several meV off.", "Spins are opposed in all of the Cu–Cu pairs at 5.76 Å and in all at 6.07 Å. The spins form alternating (110) layers, 3.6 Å apart.", "This is the lowest state found from 13 collinear starts. The list's distances and energies, per Cu, are from rougher runs with fewer k-points, on the structure relaxed from parallel spins. With the two compared states relaxed and with the full k-points, this state lies 12.6 meV per Cu below parallel spins. The list leaves out further states, from −6.4 up.", "Without a U, the gap in r²SCAN of a compound with moments on an open d shell can be several times too narrow."]}}